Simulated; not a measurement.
{"formula": "Ag2Mn2AlS6", "space_group": "C2/m", "property": "orbital make-up of the electronic states", "method": {"name": "r²SCAN, with Löwdin's projections of the states", "program": "our DFT code", "known_error": "In our tests on 61 crystals, our DFT code and VASP agreed within 0.05 eV on a centre and 1 point on a share nine times in ten, but another choice of orbitals often changes a share by 10 to 60% of itself, and typically moves a centre by 0.1 eV, or by 0.3 for an early metal's d and 0.7 for a metal's p."}, "notes": ["Our DFT code projects the states on free atoms' orbitals, made orthogonal by Löwdin's method, and our own script averages over energy, so counts and shares are approximate.", "A shell's centre is the mean energy of the middle 80% of its filled states, over all its element's atoms, and its marks are the means around their 10% and 90% points. Its count includes its share of the bonds, so a formally empty shell has one too.", "Energies are from the Fermi level, and states are counted down to −12 eV, or −17 for Al 3p and S 3p. A shell may have gaps between its marks, so its centre is a mean and needn't be a level. Weight in a distant band can pull a mark far out, and the centre too.", "Densities of states are of both spins, and are converged to about 5%, except beside narrow peaks and in dips. Those at the Fermi level are averaged over about 0.1 eV, so beside a steep edge they take in its tail.", "The rest of the states lies in shells that aren't named, such as most elements' outer s, or in no orbital, as between the atoms. Most metals' empty p shells aren't projected on, so their neighbours' counts and shares take in part of that weight.", "The remaining notes are on the crystal's structure and ground state.", "Without a U, r²SCAN can turn an insulating sulfide or selenide with moments into a metal, as r²SCAN did GaV₄S₈ in our tests, though most such metals had no gap in HSE06 either.", "r²SCAN can give a metal moments that are too large, or that the real one lacks, and can choose the wrong order."], "caution": "The crystal's structure or ground state is in some doubt; see the notes after the results.", "structure": {"cell": {"a": 6.091, "b": 10.4, "c": 7.816, "beta": 124.75}, "sites": [["Ag", "4g", 0, 0.3437, 0], ["Mn", "4h", 0, 0.3333, 0.5], ["Al", "2c", 0, 0, 0.5], ["S", "4i", 0.4818, 0, 0.7041], ["S", "8j", 0.0037, 0.168, 0.2898]], "relaxed_in": "r²SCAN", "starting_structure": "a calculated one from the Alexandria database"}, "values": {"filled_shells": {"Ag 4d": {"electrons_per_atom": 9.8, "centre_eV": -3.68, "lower_mark_eV": -5.0, "upper_mark_eV": -2.1}, "Mn 3d": {"electrons_per_atom": 5.2, "centre_eV": -3.59, "lower_mark_eV": -5.2, "upper_mark_eV": -1.8}, "Al 3p": {"electrons_per_atom": 1.7, "centre_eV": null, "lower_mark_eV": null, "upper_mark_eV": -2.2}, "S 3p": {"electrons_per_atom": 4.8, "centre_eV": -3.44, "lower_mark_eV": -5.8, "upper_mark_eV": -1.1}}, "states_at_the_fermi_level_per_eV_per_atom": 0.19, "mean_states_per_eV_per_atom_in_ranges_from_the_fermi_level": {"−1.5 to 0 eV": 0.41, "−0.3 to 0 eV": 0.25, "0 to 0.3 eV": 0.18, "0 to 1.5 eV": 0.31}, "shares_at_the_fermi_level_percent": {"S 3p": 57, "Mn 3d": 28, "Ag 4d": 4, "Al 3p": 1, "the rest": 9}, "states_at_the_fermi_level_per_eV_per_atom_of_its_element": {"Ag 4d": 0.046, "Mn 3d": 0.29, "Al 3p": 0.02, "S 3p": 0.2}}, "ground_state": {"method": "r²SCAN", "program": "our DFT code", "energy_above_hull_meV_per_atom": 46, "magnetic_order": "ferromagnetic"}, "notes_on_the_results": {"notes": ["Part of Al 3p lies far down, among the s bands, which pull its lower mark down to −13.7 eV, and can pull its centre too, which comes out at −8.40 eV, so neither is given as a value.", "Within 1.5 eV of the Fermi level the density of states, per eV and atom and averaged over about 0.1 eV, is highest (0.73) at the lower end of that range. Within 1.5 eV of the Fermi level it is lowest (0.13) at −0.45 eV.", "The remaining notes are on the crystal's structure and ground state.", "The crystal's relaxation moved far from the starting structure."]}, "run_times": {"this_property": ["Our DFT code, r²SCAN single point with density of states (11 atoms, 294 k-points, 1,690-point k-mesh for the density of states, spin-polarised): 81 s on 16 vCPUs (AMD EPYC)."]}}